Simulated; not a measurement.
{"formula": "CaPd2Au", "space_group": "P4/mmm", "property": "relaxed structure and formation energy", "method": {"name": "r²SCAN", "program": "dft", "known_error": "On alloys and other crystals with few anions or none in our tests, it missed measured formation enthalpies by 0.05 eV per atom and volumes by 1.5% on average. Its competing phases and elements may have used any of our builds. Put on one zero, their energies agreed within 0.13 meV per atom in nine of ten, but about one magnetic run in fifty ended in another state."}, "notes": ["A learned potential took the relaxation's first steps, and DFT finished it. No distortion of lower symmetry was looked for, except any that an order of spins or orbitals brings, so the crystal may be unstable against one.", "The values with spin–orbit coupling rest on a further run, with no atom moved. All the others leave it out.", "The hull is built from a list of measured and predicted phases of these elements, in the same method. Most of those were relaxed by a learned potential and then loosely by DFT, which in a few left the potential's cell as it was.", "In our tests the cohesive energies of 22 transition metals missed by 0.4 eV per atom on average, and a compound carries its elements' errors in proportion.", "The states at the Fermi level are averaged over about 0.1 eV.", "The formation energy is relative to fcc Ca, fcc Pd (ferromagnetic in r²SCAN, unlike the real metal; the moments lower that metal by about 10 meV per Pd atom) and fcc Au."], "values": {"formation_energy_eV_per_atom": -0.637, "energy_above_hull_meV_per_atom": 8, "cohesive_energy_eV_per_atom": 4.06, "band_gap_eV": 0.0, "states_at_fermi_level_per_eV_per_atom": 0.29, "unenhanced_sommerfeld_coefficient_mJ_per_K2_per_mol_of_atoms": 0.68, "density_g_per_cm3": 10.59, "volume_Å3_per_atom": 17.64, "magnetic_order": "none", "formation_energy_with_spin_orbit_eV_per_atom": -0.634, "band_gap_with_spin_orbit_eV": 0.0, "states_at_fermi_level_with_spin_orbit_per_eV_per_atom": 0.3, "dimensions_of_bonding": 3, "is_polar": false, "nearest_neighbours_Å": {"Ca–Pd": 2.9, "Pd–Au": 2.9}, "neighbours": {"Ca": "8 Pd at 2.90 Å and 4 Au at 2.98 Å [cuboctahedron]", "Pd": "4 Ca at 2.90 Å, 4 Au at 2.90 Å and 4 Pd at 2.98 Å [cuboctahedron]", "Au": "8 Pd at 2.90 Å and 4 Ca at 2.98 Å [cuboctahedron]"}, "shortest_distances_of_other_pairs_Å": {"Ca–Ca": 3.97, "Au–Au": 3.97}, "lowest_mixture_of_other_formulas": [{"formula": "Ca3Pd7Au2", "space_group": "R-3m", "share_of_atoms": 0.6, "formation_energy_eV_per_atom": -0.622, "structure_is_from": "Alexandria"}, {"formula": "Ca2Pd3Au4", "space_group": "Fmmm", "share_of_atoms": 0.3, "formation_energy_eV_per_atom": -0.624, "structure_is_from": "Alexandria"}, {"formula": "Ca2Pd3Au", "space_group": "R-3m", "share_of_atoms": 0.1, "formation_energy_eV_per_atom": -0.747, "structure_is_from": "Alexandria"}], "energy_above_that_mixture_meV_per_atom": -2}, "structure": {"cell": {"a": 4.214, "c": 3.975}, "sites": [["Ca", "1a", 0, 0, 0], ["Pd", "2e", 0, 0.5, 0.5], ["Au", "1c", 0.5, 0.5, 0]], "relaxed_in": "r²SCAN", "before_relaxation": {"source": "a calculated one from the Open Quantum Materials Database", "space_group": "P4/mmm", "cell": {"a": 4.262, "c": 3.979}, "sites": [["Ca", "1a", 0, 0, 0], ["Pd", "2e", 0, 0.5, 0.5], ["Au", "1c", 0.5, 0.5, 0]]}}, "notes_on_the_results": {"notes": ["The crystal lies 8 meV per atom above another structure of this formula, one built by analogy with a form of SrPd₂Au, in space group R-3m. That structure has a formation energy of −0.644 eV per atom and 19.1 Å³ per atom, and is listed with 12 atoms in its primitive cell. On its own mesh of k-points, that structure's gap is zero in r²SCAN.", "The relaxed crystal is itself among the listed phases, one from OQMD.", "No lower state came from starting with parallel spins."]}, "run_times": {"relaxation_and_ground_state": ["The learned potential PET-MAD, first guess at the structure, which DFT may not use (4 atoms): 13 s on 4 vCPUs (AMD EPYC).", "r²SCAN single point, 4 runs (4 atoms): from 6 s to 7 s (both of those: 432 k-points, spin-polarised, light settings) on 4 vCPUs (AMD EPYC), summing to 26 s.", "r²SCAN relaxation (4 atoms, 588 k-points, 5 steps): 13 s on 4 vCPUs (AMD EPYC).", "r²SCAN relaxation (4 atoms, 2,904 k-points, 4 steps): 11 s on 16 vCPUs (AMD EPYC).", "r²SCAN single point with band energies (4 atoms, 600 k-points, bands at 283 k-points): 12 s on 4 vCPUs (AMD EPYC).", "r²SCAN single point with density of states (4 atoms, 2,000 k-points): 13 s on 4 vCPUs (AMD EPYC).", "r²SCAN+SOC single point with density of states (4 atoms, 2,000 k-points): 16 s on 16 vCPUs (AMD EPYC).", "Together these used 12 vCPU-minutes."]}}